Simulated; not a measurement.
{"formula": "TaRuRhCu", "space_group": "F-43m", "property": "orbital make-up of the electronic states", "method": {"name": "r²SCAN, with Löwdin's projections of the states", "program": "our DFT code", "known_error": "In our tests on 61 crystals, our DFT code and VASP agreed within 0.05 eV on a centre and 1 point on a share nine times in ten, but another choice of orbitals often changes a share by 10 to 60% of itself, and typically moves a centre by 0.1 eV, or by 0.3 for an early metal's d and 0.7 for a metal's p."}, "notes": ["Our DFT code projects the states on free atoms' orbitals, made orthogonal by Löwdin's method, and our own script averages over energy, so counts and shares are approximate.", "A shell's centre is the mean energy of the middle 80% of its filled states, over all its element's atoms, and its marks are the means around their 10% and 90% points. Its count includes its share of the bonds, so a formally empty shell has one too.", "Energies are from the Fermi level, and states are counted down to −12 eV, or −17 for Ta 5d. A shell may have gaps between its marks, so its centre is a mean and needn't be a level. Weight in a distant band can pull a mark far out, and the centre too.", "Densities of states are of both spins, and are converged to about 5%, except beside narrow peaks and in dips. Those at the Fermi level are averaged over about 0.1 eV, so beside a steep edge they take in its tail.", "The rest of the states lies in shells that aren't named, such as most elements' outer s, or in no orbital, as between the atoms. Most metals' empty p shells aren't projected on, so their neighbours' counts and shares take in part of that weight.", "These states are calculated without spin–orbit coupling, which would split Ta 5d."], "structure": {"cell": {"a": 6.1}, "sites": [["Ta", "4a", 0, 0, 0], ["Ru", "4c", 0.25, 0.25, 0.25], ["Rh", "4d", 0.75, 0.75, 0.75], ["Cu", "4b", 0.5, 0.5, 0.5]], "relaxed_in": "r²SCAN", "starting_structure": "a calculated one from the Alexandria database"}, "values": {"filled_shells": {"Ta 5d": {"electrons_per_atom": 3.7, "centre_eV": -3.04, "lower_mark_eV": -5.0, "upper_mark_eV": -0.6}, "Ru 4d": {"electrons_per_atom": 7.4, "centre_eV": -2.27, "lower_mark_eV": -4.6, "upper_mark_eV": -0.4}, "Rh 4d": {"electrons_per_atom": 8.3, "centre_eV": -2.92, "lower_mark_eV": -4.8, "upper_mark_eV": -0.8}, "Cu 3d": {"electrons_per_atom": 9.7, "centre_eV": -2.34, "lower_mark_eV": -4.0, "upper_mark_eV": -0.9}}, "states_at_the_fermi_level_per_eV_per_atom": 1.0, "mean_states_per_eV_per_atom_in_ranges_from_the_fermi_level": {"−1.5 to 0 eV": 1.55, "−0.3 to 0 eV": 1.49, "0 to 0.3 eV": 0.5, "0 to 1.5 eV": 0.31}, "shares_at_the_fermi_level_percent": {"Ru 4d": 33, "Rh 4d": 20, "Ta 5d": 15, "Cu 3d": 14, "the rest": 19}, "states_at_the_fermi_level_per_eV_per_atom_of_its_element": {"Ta 5d": 0.59, "Ru 4d": 1.31, "Rh 4d": 0.79, "Cu 3d": 0.56}}, "ground_state": {"method": "r²SCAN", "program": "our DFT code", "energy_above_hull_meV_per_atom": 78, "magnetic_order": "none"}, "notes_on_the_results": {"notes": ["Within 1.5 eV of the Fermi level the density of states, per eV and atom and averaged over about 0.1 eV, is highest (2.76) at −1.25 eV. It stays above half of that from −1.58 to −1.07 eV, which reaches beyond those 1.5 eV. Within 1.5 eV of the Fermi level it is lowest (0.087) at +0.75 eV."]}, "run_times": {"this_property": ["Our DFT code, r²SCAN single point with density of states (4 atoms, 10×10×10 k-mesh, 19×19×19 k-mesh for the density of states): 34 s on 4 vCPUs (Intel Xeon)."]}}